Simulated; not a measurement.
{"formula": "Tl3Sc3NpSe8", "space_group": "R-3m", "property": "Bader charges", "method": {"name": "r²SCAN+rVV10, with Bader's analysis of the density", "program": "our DFT code", "known_error": "In our tests on over 100 crystals, our DFT code's and VASP's mean charges of an element differed by 0.01 e in the median, and by about 0.3 e at most, in perchlorates, where our DFT code's match a calculation with all the electrons."}, "notes": ["Sites are numbered by element in the order of the structure's list, and are given only where an element's atoms differ by 0.05 e or more.", "A Bader charge is not an oxidation state: in a salt it's usually smaller, and in an alloy it also counts how the atoms share the space.", "Our own script averages the atoms' charges, and gives any maximum of the density on a bond between two like atoms of a non-metal or metalloid to those atoms.", "The values leave out spin–orbit coupling.", "The remaining notes are on the crystal's structure and ground state.", "A partly filled 5f shell has several states in r²SCAN, and a calculation can end in one that is up to 0.1 eV per atom above the lowest, with another gap and another ranking of the magnetic orders.", "The ground state's moments on neptunium are the spins alone, without the orbital moments that spin–orbit coupling brings. The real moments on neptunium, and their order, may be quite different, or they may vanish.", "r²SCAN puts the filled 5f levels of neptunium too high and the empty ones too low, so the real gap may be much wider than r²SCAN's. The ground state leaves out spin–orbit coupling, which may narrow or close its gap.", "r²SCAN+rVV10 can choose the wrong magnetic order, or give one to a crystal that really has none."], "caution": "The crystal's structure or ground state is in some doubt; see the notes after the results.", "structure": {"cell": {"a": 7.906, "c": 23.029}, "sites": [["Tl", "9d", 0.5, 0, 0.5], ["Sc", "9e", 0.5, 0, 0], ["Np", "3a", 0, 0, 0], ["Se", "6c", 0, 0, 0.2684], ["Se", "18h", 0.1611, 0.8389, 0.5998]], "relaxed_in": "r²SCAN+rVV10", "starting_structure": "a calculated one from the Alexandria database"}, "values": {"mean_charges_e": {"Tl": 0.59, "Sc": 1.8, "Np": 1.87, "Se": -1.13}, "charges_of_unlike_sites_e": {"Se1": -1.19, "Se2": -1.11}, "mean_basin_volumes_Å3": {"Tl": 30.5, "Sc": 10.9, "Np": 19.9, "Se": 33.3}}, "ground_state": {"method": "r²SCAN+rVV10", "program": "our DFT code", "energy_above_hull_meV_per_atom": 18, "magnetic_order": "antiferromagnetic", "kind_of_order_is_decided_in_this_method": false}, "notes_on_the_results": {"notes": ["The remaining notes are on the crystal's structure and ground state.", "The magnetic order is undecided, since the states that were compared may fill their orbitals differently."]}, "run_times": {"this_property": ["Our DFT code, r²SCAN+rVV10 single point with Bader charges (30 atoms, 60 k-points, spin-polarised): 48 min on 16 vCPUs (Intel Xeon)."]}}